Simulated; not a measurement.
{"formula": "Co23B6", "space_group": "Fm-3m", "property": "surface energy and work function", "of": {"face": "(1 1 1)", "termination": "3 Co, with 3 Co at 0.23 Å and 3 B at 0.62 Å beneath it as cut"}, "method": {"name": "r²SCAN on a slab", "program": "dft", "known_error": "In our r²SCAN tests on four faces of Fe and Ni, work functions were 0.25 to 1.0 eV too low, and Fe's mean surface energy matched measurement; other magnets' are untested."}, "notes": ["The slab was started in the crystal's magnetic order, and no other was tried at the face.", "The surface stress is rough: in our test on one face of a metal, it went from 0.8 to 1.9 N/m with the mesh and the thickness.", "The moments are sizes, for each element's outermost atoms, however deep those lie. Each is within a sphere whose radius is about 0.4 of its atom's shortest bond, so a change in that bond at the face changes the value by that alone.", "The cut breaks 57.9 Co–Co (2.33 to 2.84 Å) and 12.9 Co–B (2.07 Å) bonds per nm², for the two new faces together.", "The slab is bare and stoichiometric. A learned potential (PET-OMat) chose its cut and starting positions, from which r²SCAN relaxed it. A reconstruction may have been missed, and no other thickness was tried.", "The remaining notes are on the crystal's structure and ground state.", "r²SCAN puts the magnetic metals Cr, Fe and Co too low in energy beside many of their compounds, so one that has been made can seem unstable, most of all where that element is among its competing phases.", "r²SCAN can give a metal moments that are too large, or that the real one lacks, and can choose the wrong order."], "structure": {"cell": {"a": 10.373}, "sites": [["Co", "4a", 0, 0, 0], ["Co", "8c", 0.25, 0.25, 0.25], ["Co", "32f", 0.3798, 0.3798, 0.3798], ["Co", "48h", 0, 0.1706, 0.1706], ["B", "24e", 0.2759, 0, 0]], "relaxed_in": "r²SCAN", "starting_structure": "a measured one from the Crystallography Open Database", "slab": {"atoms": 58, "thickness_A": 12.0, "surface_cell": {"a": 7.33, "b": 7.33, "gamma": 120.0}}}, "values": {"surface_energy_J_per_m2": 2.4, "work_function_eV": 4.53, "tensile_surface_stress_averaged_over_directions_N_per_m": 1.4, "outer_atoms_move_out_from_slab_middle_A": {"Co": -0.1}, "moment_within_spheres_of_topmost_atoms_μB": {"Co": 1.78}, "their_moment_within_spheres_in_the_crystal_μB": {"Co": 1.36}}, "ground_state": {"method": "r²SCAN", "program": "dft", "energy_above_hull_meV_per_atom": 34, "magnetic_order": "ferromagnetic"}, "run_times": {"this_property": ["The learned potential PET-OMat, first guess at the structure, which DFT may not use (29 atoms): 9 s on 4 vCPUs (AMD EPYC).", "The learned potential PET-OMat, screening and relaxations of candidate slabs, 3 runs (at most 96 atoms): from 57 s (1 face) to 88 s (3 faces) on 16 vCPUs (AMD EPYC), summing to 3.5 min.", "r²SCAN relaxation in a fixed cell, 4 runs (spin-polarised, cell with vacuum): from 2.5 min (58 atoms, 25 k-points, 6 steps) to 11 min (87 atoms, 20 k-points, 10 steps) on 16 vCPUs, summing to 20 min.", "r²SCAN single point, 2 runs (spin-polarised): 5 s (58 atoms, 64 k-points, cell with vacuum) and 9 s (29 atoms, 864 k-points) on one H100 GPU.", "r²SCAN single point, 5 runs (spin-polarised): from 2.7 min (29 atoms, 704 k-points) to 8.0 min (87 atoms, 48 k-points, cell with vacuum) on 16 vCPUs, summing to 29 min.", "Together these used 14 vCPU-hours and 14 s of an H100.", "These runs were for 4 cuts of its faces together."]}}